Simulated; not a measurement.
{"formula": "CsGeCl3", "space_group": "R3m", "property": "the band gap in LAK, TASK, mTASK or HLE17, semilocal stand-ins for a hybrid", "method": {"name": "a meta-GGA made for gaps, starting from the crystal as relaxed in r²SCAN+rVV10", "program": "VASP 6.6.1", "settings": {"functional": "mTASK"}, "run_in": "mTASK", "in_general": "Each meta-GGA is self-consistent on the ground state's structure and magnetic order, without spin–orbit coupling. Against measured gaps, our mean signed errors for s–p semiconductors and for insulators over 4.5 eV were: TASK +0.1 and −0.5 eV, mTASK +0.4 and +0.5, LAK −0.2 and −2.4, HLE17 −0.3 and −1.7, and r²SCAN −0.6 and −2.5. All were low for oxides with empty d shells, and TASK averaged −0.7 in oxides and fluorides. VASP gives the levels, and our own scripts find the band edges. Any check in GPAW calls Libxc through a wrapper of our own for LAK and HLE17, and makes some of its PAW files afresh."}, "values": {"band_gap_in_mTASK_in_eV": 2.78, "excess_of_the_least_direct_gap_over_the_band_gap_in_mTASK_in_eV": 0}, "structure": {"cell": {"a": 7.573, "c": 9.294}, "sites": [["Cs", "3a", 0, 0, 0], ["Ge", "3a", 0, 0, 0.4859], ["Cl", "9b", 0.1534, 0.8466, 0.3485]], "relaxed_in": "r²SCAN+rVV10", "starting_structure": "a calculated one from the Materials Project"}, "notes_on_the_results": {"notes": ["Band gap in mTASK, by VASP, on the structure that r²SCAN+rVV10 gave: 2.78 eV, direct, at the zone-boundary point k = (0, 0, 1.5). Here k is in the reciprocal axes of the conventional cell.", "Band gap in r²SCAN+rVV10 itself, by our DFT code in the ground state: 1.99 eV, direct, at the zone-boundary point k = (0, 0, 1.5)."]}, "run_times": {"this_calculation": ["VASP, mTASK ground state and band-edge search (5 atoms, 54 k-points): 68 s on 16 vCPUs (AMD EPYC)."]}}